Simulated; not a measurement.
{"formula": "SrAg2O2", "space_group": "I4_1/amd", "property": "dielectric response", "method": {"name": "r²SCAN perturbation theory, at 0 K", "program": "dft"}, "notes": ["The indices and the reflectance, at normal incidence, hold well below the gap and above the vibrations, and the polarisability is by Clausius and Mossotti's relation. A single permittivity is a mean over directions, and the single index and the reflectance follow from the mean electronic permittivity. The principal indices are listed lowest first, and the birefringence is their spread.", "Tensors have x along a and y in the plane of a and b, and a Born tensor is that of the atom at its site's listed position, with a row for each direction of the field.", "The listed frequencies are harmonic, at Γ and transverse, with each degenerate set given once. Stability away from Γ wasn't calculated.", "The remaining notes are on the crystal's structure and ground state.", "r²SCAN puts Cu's and Ag's filled d levels too high, so such a compound's gap is typically 0.8 to 1.5 eV too narrow, and can close."], "values": {"static_permittivity": 25.9, "electronic_permittivity": 5.49, "ionic_permittivity": 20.4, "refractive_index": 2.34, "principal_refractive_indices": [2.292, 2.369, 2.369], "birefringence": 0.077, "reflectance_below_the_gap": 0.161, "electronic_polarisability_Å3_per_formula_unit": 11.9, "static_permittivity_tensor": [[34.5, 0, 0], [0, 34.5, 0], [0, 0, 8.71]], "electronic_permittivity_tensor": [[5.61, 0, 0], [0, 5.61, 0], [0, 0, 5.25]], "born_charges_e": [{"site": "Ag", "mean": 0.82, "tensor": [[0.32, 0, 0], [0, 1.2, 0.67], [0, 0.38, 0.96]]}, {"site": "Sr", "mean": 2.75, "tensor": [[2.59, 0, 0], [0, 2.59, 0], [0, 0, 3.06]]}, {"site": "O", "mean": -2.2, "tensor": [[-1.73, 0, 0], [0, -2.38, 0], [0, 0, -2.49]]}], "infrared_active_frequencies_cm-1": [33, 75, 82, 119, 159, 199, 433, 513], "permittivity_that_each_adds": [2.47, 9.69, 5.33, 0.03, 1.1, 0.53, 0.69, 0.59], "other_optical_frequencies_cm-1": [45, 85, 86, 95, 133, 177, 180, 356, 486, 488, 538], "highest_polar_longitudinal_frequency_cm-1": 596}, "structure": {"origin_choice": 2, "cell": {"a": 5.613, "c": 10.589}, "sites": [["Ag", "8c", 0, 0, 0], ["Sr", "4b", 0, 0.25, 0.375], ["O", "8e", 0, 0.25, 0.1464]], "relaxed_in": "r²SCAN", "starting_structure": "a calculated one, made by putting other elements into a structure from the Materials Project or the Crystallography Open Database and relaxing it with the learned potential PET-OMat"}, "ground_state": {"method": "r²SCAN", "program": "dft", "energy_above_hull_meV_per_atom": 49, "magnetic_order": "none"}, "notes_on_the_results": {"notes": ["Of the 20.4 that the ions add to the mean permittivity, 9.69 comes from the vibration at 75 cm⁻¹ (kinetic energy 35% Ag, 34% Sr and 32% O), 5.33 from that at 82 cm⁻¹ (70% Ag, 17% O and 13% Sr) and 2.47 from that at 33 cm⁻¹ (84% Ag and 16% Sr). The polar vibrations' mean frequency, weighted by what each adds and taken over inverse squares, is 65 cm⁻¹.", "The lowest optical vibration's kinetic energy is 84% Ag and 16% Sr, and the highest one's 87% O and 13% Ag.", "The structure's symmetry forbids piezoelectricity.", "The remaining notes are on the crystal's structure and ground state.", "The crystal's relaxation began in space group C2/c with 10 atoms in the primitive cell, and ended within 0.03 Å of the higher symmetry of space group I4_1/amd."], "on_the_method": {"known_error": "In our tests against measurements, in r²SCAN, electronic permittivities over 5, in transition metals' compounds, were typically 16% too high (12 crystals), and static ones from 20 to 40 were 16% off (20, mostly measured at room temperature)."}}, "run_times": {"this_property": ["r²SCAN DFPT Γ-point phonons, permittivity and Born charges with their ground state (10 atoms, 100 k-points, further k-points of its own for the field's response): 53 s on 16 vCPUs (Intel Xeon).", "r²SCAN DFPT Γ-point phonons with their ground state (10 atoms, 392 k-points): 68 s on 16 vCPUs (AMD EPYC).", "Together these used 32 vCPU-minutes."]}}